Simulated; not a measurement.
{"material": "amorphous C₅₈Si₄₂ at 2.582 g/cm³", "family": "covalent amorphous films", "design": {"base": "Si", "second": "C", "second_percent": 58, "third": null, "third_percent": 0, "fourth": null, "fourth_percent": 0, "packing": 97}, "nominal_atomic_percent": {"C": 58.0, "Si": 42.0}, "method": "One cell of this glass, which learned potentials quenched from the melt and DFT then relaxed. One cell's values scatter about the glass's. Springs hindered gas molecules from forming while it was hot, and where there is Si they also hinder any O from bonding to C or H. The density is an input. So fast a quench leaves far more dangling bonds than a real film has, and the composition may really crystallise or unmix. VASP then calculated the cells in r²SCAN+rVV10 at one k-point, without spin. A cell counts as relaxed if no force is over 0.15 eV/Å. A learned potential proposes how the ions follow a strain or a field, and directions in which it slides are pinned. That can leave one cell's modulus a fifth too high. The moduli are Voigt's averages, an upper bound. Neighbours are counted within 0.4 Å of the sum of their covalent radii but not across four-membered rings, and their means are over the atoms other than hydrogen. The mean bond length averages each kind of bond's median, and leaves out bonds to hydrogen. The formation energy is from the elements' crystals and molecules, whose runs had their own cutoff and k-meshes, with no correction. The electrons' responses are plain r²SCAN's. The spectrum is of independent electrons on a finer mesh, with the empty bands raised by HSE06's shift. The index is at 633 nm, from ε∞ in a finite field, with that spectrum's dispersion. A defect's absorption can pull a cell's index below √ε∞.", "check_against_measurements": {"summary": "Against measurements on deposited films, at their measured densities, this method's mean error, and its root-mean-square error in a change, were: Young's modulus 15% high and 31% (9 cases, and 4 with no value); index 31% high and 76% (10 cases, and 7 with no value); dielectric constant κ 4% low and 23% (13 cases, and 1 with no value). Over amorphous materials of all sorts, they were 1% high and 2% for 50 bond lengths, and 1% high and 13% for 53 coordination numbers. The index did no better than predicting no change. No formation energy or thermal conductivity was compared.", "properties": {"Young's modulus": {"bar": "missed, with an error in a change of 31%, against a bar of 22% and 143% for predicting no change", "least_change_taken_as_resolved": "37%"}, "dielectric constant κ": {"bar": "missed, with an error in a change of 23%, against a bar of 15% and 40% for predicting no change", "least_change_taken_as_resolved": "27%"}, "mean bond length": {"bar": "missed, with an error in a change of 2.7% among films, against a bar of 2% and 22% for predicting no change", "least_change_taken_as_resolved": "4%"}, "mean coordination number": {"bar": "missed, with an error in a change of 13% (15% among films), against a bar of 10% and 69% for predicting no change", "least_change_taken_as_resolved": "17%"}}, "failed": {"refractive index": "an error in a change of 76%, against a bar of 3.5% and 18% for predicting no change"}}, "atoms_in_the_cell": {"C": 58, "Si": 42}, "density_g_per_cm3": 2.582, "youngs_modulus_gpa": 243.691, "mean_coordination": 3.74, "mean_bond_length_angstrom": 1.855, "formation_energy_ev_per_atom": 0.348, "pressure_gpa": -5.432, "bulk_modulus_gpa": 122.988, "shear_modulus_gpa": 104.162, "failures": [], "structure_from_the_learned_potential": {"cubic_cell_side_angstrom": 10.646, "positions_angstrom": {"C": [[3.301, 1.062, 10.591], [6.278, 1.115, 8.827], [8.491, 5.687, 2.851], [7.142, 9.389, 4.159], [6.546, 7.293, 2.377], [10.054, 2.168, 5.106], [3.194, 1.664, 7.661], [8.089, 10.299, 7.064], [6.447, 8.568, 1.399], [3.3, 5.634, 3.348], [6.283, 4.167, 3.731], [5.966, 3.032, 6.748], [7.219, 0.742, 1.541], [1.52, 3.25, 9.531], [3.994, 3.461, 1.661], [8.686, 7.664, 1.233], [3.653, 4.836, 7.046], [6.909, 6.68, 5.598], [2.51, 3.34, 1.907], [0.615, 6.099, 8.367], [3.462, 2.86, 4.753], [9.168, 3.731, 8.528], [7.319, 4.02, 0.133], [4.964, 0.267, 5.822], [5.985, 6.018, 6.556], [7.832, 8.554, 0.603], [1.066, 3.847, 6.643], [5.845, 8.938, 8.381], [0.677, 8.168, 10.494], [3.381, 8.56, 8.877], [10.435, 4.875, 0.586], [4.677, 3.48, 9.578], [3.351, 8.276, 1.429], [0.759, 6.949, 2.533], [4.285, 8.28, 4.496], [8.089, 7.12, 2.462], [4.632, 5.549, 6.045], [5.924, 6.002, 1.708], [5.452, 6.191, 0.272], [9.923, 9.67, 2.531], [0.265, 10.295, 8.124], [2.793, 9.034, 7.538], [5.722, 8.841, 7.042], [6.472, 5.426, 7.862], [6.269, 1.474, 0.89], [0.503, 4.659, 3.908], [10.336, 0.983, 4.935], [2.599, 0.031, 10.094], [2.282, 10.449, 3.97], [2.469, 5.607, 0.331], [9.799, 7.747, 4.946], [8.437, 9.474, 10.178], [8.806, 4.818, 5.886], [4.709, 8.587, 9.266], [10.416, 7.273, 7.821], [10.598, 8.99, 5.47], [1.865, 6.789, 5.707], [4.634, 0.256, 2.822]], "Si": [[7.179, 4.622, 1.94], [1.154, 8.235, 6.737], [5.208, 3.673, 5.152], [5.151, 1.396, 7.304], [0.506, 10.207, 4.084], [7.811, 4.052, 7.308], [9.817, 10.325, 6.67], [4.133, 4.809, 0.098], [6.883, 5.738, 9.746], [1.451, 3.961, 0.51], [4.832, 4.841, 2.726], [4.162, 9.225, 6.178], [9.006, 4.284, 10.197], [2.74, 3.066, 6.486], [6.732, 9.995, 5.894], [2.064, 0.093, 8.222], [10.288, 5.362, 2.38], [3.484, 9.39, 3.045], [3.539, 6.627, 4.879], [0.328, 3.845, 8.327], [6.338, 10.164, 2.635], [3.114, 2.448, 9.332], [2.298, 4.013, 3.575], [2.4, 8.873, 10.525], [4.432, 1.521, 1.423], [8.896, 6.768, 6.305], [3.747, 0.933, 4.392], [10.196, 8.858, 9.128], [5.071, 4.174, 7.967], [1.879, 5.512, 7.071], [7.651, 5.218, 4.487], [7.283, 10.196, 8.748], [0.608, 6.596, 4.357], [4.967, 8.01, 0.384], [2.52, 6.619, 1.92], [0.944, 6.271, 10.149], [10.5, 8.164, 1.494], [6.274, 2.516, 10.033], [10.365, 3.931, 5.39], [6.099, 7.82, 4.225], [8.809, 10.534, 1.15], [8.739, 8.556, 3.634]]}}, "structure_relaxed_by_dft": {"cubic_cell_side_angstrom": 10.646, "positions_angstrom": {"C": [[3.3, 1.076, 10.62], [6.289, 1.122, 8.837], [8.503, 5.708, 2.871], [7.168, 9.392, 4.161], [6.546, 7.318, 2.376], [9.958, 2.161, 5.022], [3.208, 1.657, 7.669], [8.081, 10.343, 7.064], [6.446, 8.579, 1.387], [3.289, 5.646, 3.371], [6.298, 4.173, 3.756], [5.99, 3.026, 6.769], [7.271, 0.767, 1.525], [1.477, 3.21, 9.537], [4.003, 3.475, 1.677], [8.683, 7.669, 1.222], [3.659, 4.869, 7.047], [6.905, 6.683, 5.597], [2.502, 3.361, 1.932], [0.6, 6.041, 8.359], [3.485, 2.862, 4.767], [9.17, 3.689, 8.547], [7.317, 4.112, 0.108], [4.975, 0.263, 5.827], [5.969, 6.039, 6.539], [7.831, 8.543, 0.57], [1.074, 3.831, 6.637], [5.884, 8.94, 8.384], [0.671, 8.137, 10.487], [3.4, 8.581, 8.878], [10.415, 4.836, 0.61], [4.675, 3.487, 9.575], [3.34, 8.273, 1.427], [0.755, 6.939, 2.531], [4.282, 8.294, 4.481], [8.092, 7.13, 2.448], [4.633, 5.596, 6.052], [5.911, 6.019, 1.741], [5.389, 6.206, 0.312], [9.938, 9.654, 2.508], [0.277, 10.217, 8.126], [2.81, 9.054, 7.524], [5.77, 8.816, 7.032], [6.482, 5.428, 7.87], [6.302, 1.506, 0.909], [0.492, 4.664, 3.941], [10.349, 1.082, 4.593], [2.562, 0.044, 10.122], [2.293, 10.475, 3.886], [2.449, 5.579, 0.355], [9.807, 7.757, 4.962], [8.47, 9.49, 10.156], [8.815, 4.815, 5.912], [4.73, 8.605, 9.258], [10.378, 7.249, 7.823], [10.592, 9.053, 5.445], [1.858, 6.827, 5.724], [4.672, 0.255, 2.828]], "Si": [[7.184, 4.667, 1.961], [1.149, 8.297, 6.776], [5.229, 3.632, 5.169], [5.145, 1.377, 7.32], [0.506, 10.217, 3.984], [7.799, 4.023, 7.311], [9.789, 10.22, 6.734], [4.101, 4.766, 0.13], [6.642, 5.619, 9.724], [1.426, 3.933, 0.506], [4.824, 4.854, 2.763], [4.194, 9.208, 6.191], [9.06, 4.079, 10.25], [2.749, 3.06, 6.499], [6.733, 9.999, 5.889], [2.068, 0.086, 8.241], [10.299, 5.355, 2.401], [3.514, 9.395, 3.011], [3.524, 6.66, 4.886], [0.336, 3.921, 8.319], [6.373, 10.169, 2.613], [3.092, 2.43, 9.345], [2.292, 4.031, 3.622], [2.389, 8.883, 10.523], [4.432, 1.512, 1.436], [8.942, 6.775, 6.34], [3.783, 0.922, 4.396], [10.172, 8.83, 9.149], [5.047, 4.16, 7.956], [1.875, 5.515, 7.038], [7.666, 5.24, 4.514], [7.291, 10.202, 8.756], [0.605, 6.6, 4.373], [4.942, 8.032, 0.388], [2.514, 6.618, 1.931], [0.943, 6.259, 10.142], [10.502, 8.15, 1.488], [6.254, 2.523, 10.03], [10.354, 3.885, 5.405], [6.094, 7.839, 4.215], [8.883, 10.562, 1.094], [8.772, 8.564, 3.644]]}}, "run_times": ["melt and quenches on learned NEPs in LAMMPS, and an anneal on PET-MAD-S 1.6, 6 runs (100 atoms): 3,780 to 3,918 s each on 4 vCPUs (Intel Xeon).", "r²SCAN+rVV10 relaxation in VASP, 6 runs (100 atoms): 215 to 1,073 s each on 16 vCPUs (AMD EPYC, Intel Xeon).", "r²SCAN response to a field in VASP, with no result, 2 runs: 40 to 88 s each on 16 vCPUs (AMD EPYC, Intel Xeon).", "r²SCAN+rVV10 elastic constants in VASP, 6 runs (100 atoms): 512 to 1,295 s each on 16 vCPUs (AMD EPYC, Intel Xeon).", "HSE06 levels in VASP, 4 runs (100 atoms): 60 to 589 s each on 16 vCPUs (AMD EPYC, Intel Xeon).", "r²SCAN optical spectrum in VASP, 4 runs (100 atoms): 371 to 543 s each on 16 vCPUs (AMD EPYC, Intel Xeon).", "r²SCAN response to a field in VASP, 2 runs (100 atoms): 1,286 to 1,541 s each on 16 vCPUs (AMD EPYC).", "r²SCAN+rVV10 force constants in VASP, 2 runs (100 atoms): 473 to 701 s each on 16 vCPUs (AMD EPYC)."]}